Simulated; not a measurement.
{"formula": "Cu3Au6Zn2", "space_group": "P-1", "property": "Bader charges", "method": {"name": "r²SCAN, with Bader's analysis of the density", "program": "our DFT code", "known_error": "In our tests on over 100 crystals, our DFT code's and VASP's mean charges of an element differed by 0.01 e in the median, and by about 0.3 e at most, in perchlorates, where our DFT code's match a calculation with all the electrons."}, "notes": ["Sites are numbered by element in the order of the structure's list, and are given only where an element's atoms differ by 0.05 e or more.", "A Bader charge is not an oxidation state: in a salt it's usually smaller, and in an alloy it also counts how the atoms share the space.", "Our own script averages the atoms' charges, and gives any maximum of the density on a bond between two like atoms of a non-metal or metalloid to those atoms.", "Electrons between the atoms, as in an electride, count as an atom's unless the density has a maximum there.", "The values leave out spin–orbit coupling."], "structure": {"cell": {"a": 4.696, "b": 4.884, "c": 7.543, "alpha": 89.86, "beta": 85.47, "gamma": 77}, "sites": [["Cu", "1a", 0, 0, 0], ["Cu", "2i", 0.1078, 0.8468, 0.6329], ["Au", "2i", 0.2572, 0.4791, 0.8938], ["Au", "2i", 0.3255, 0.2957, 0.5342], ["Au", "2i", 0.427, 0.0931, 0.1822], ["Zn", "2i", 0.1884, 0.655, 0.2681]], "relaxed_in": "r²SCAN", "starting_structure": "a calculated one from the Alexandria database"}, "values": {"mean_charges_e": {"Cu": 0.28, "Au": -0.34, "Zn": 0.61}, "charges_of_unlike_sites_e": {"Au1": -0.33, "Au2": -0.38, "Au3": -0.32}, "mean_basin_volumes_Å3": {"Cu": 11.6, "Au": 18.4, "Zn": 11.3}}, "ground_state": {"method": "r²SCAN", "program": "our DFT code", "energy_above_hull_meV_per_atom": 24, "magnetic_order": "none"}, "run_times": {"this_property": ["Our DFT code, r²SCAN single point with Bader charges (11 atoms, 540 k-points): 34 s on 16 vCPUs (AMD EPYC)."]}}